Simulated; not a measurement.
{"formula": "BaZrS3", "space_group": "Pnma", "property": "relaxed structure and ground state", "method": {"name": "MS2", "program": "VASP 6.6.1", "in_general": "The crystal is relaxed with density functional theory in VASP, a plane-wave PAW code, using MS2, a meta-GGA functional, with spin. DFT starts from a learned potential's guess (PET-MAD or PET-OMat) where that lies near the starting structure, and from the starting structure too where the guess goes far. A few collinear magnetic orders are tried wherever a moment survives, and the relaxation keeps the starting symmetry unless such an order lowers it. All this is at 0 K, for perfectly ordered crystals, without zero-point energy, spin–orbit coupling, a Hubbard U or long-range dispersion forces. VASP gives the energies, forces and stresses, and our own optimiser moves the atoms and the cell, with the stress corrected for the finite cutoff. In our tests, runs on one structure settled in states up to 0.17 eV per atom apart, and volumes were up to 8% too small."}, "structure": {"cell": {"a": 7.132, "b": 10.006, "c": 7.009}, "sites": [["Ba", "4c", 0.0507, 0.25, 0.4886], ["Zr", "4a", 0, 0, 0], ["S", "4c", 0.4937, 0.25, 0.5648], ["S", "8d", 0.2101, 0.534, 0.7101]], "relaxed_in": "MS2", "starting_structure": "a calculated one from the Materials Project", "before_relaxation": {"space_group": "Pnma", "cell": {"a": 7.134, "b": 10.042, "c": 7.064}, "sites": [["Ba", "4c", 0.043, 0.25, 0.4912], ["Zr", "4a", 0, 0, 0], ["S", "4c", 0.4942, 0.25, 0.5609], ["S", "8d", 0.2133, 0.5318, 0.7134]]}}, "values": {"volume_Å3_per_atom": 25.01, "density_g_per_cm3": 4.31, "formation_energy_eV_per_atom": -2.02, "band_gap_eV": 1.36, "least_direct_gap_eV": 1.36, "magnetic_order": "none"}, "notes_on_the_results": {"notes": ["Relaxed BaZrS₃: space group Pnma, 20 atoms in the primitive cell, 25.01 Å³ per atom, 4.31 g/cm³", "Neighbours: Ba has 10 S (8 at 3.16 to 3.43 and 2 at 3.90 to 4.01 Å) [2 more S at 4.29 Å]. Zr has 6 S (2 at 2.54, 2 at 2.55 and 2 at 2.56 Å) [ZrS₆ octahedron]. S1 has 2 Zr at 2.54 Å (159° apart) and 4 Ba (2 at 3.16 to 3.20 and 2 at 3.90 to 4.01 Å). S2 has 2 Zr at 2.55 and 2.56 Å (156° apart) and 3 Ba (1 at 3.17, 1 at 3.38 and 1 at 3.43 Å).", "Formation energy: −2.020 eV per atom, from bcc Ba (space group Im-3m), hcp Zr (space group P6_3/mmc) and orthorhombic S₈ (space group Fddd).", "Magnetism: no moments survive from a start with parallel spins.", "Band gap (MS2): 1.36 eV, direct, at Γ."]}, "run_times": {"this_calculation": ["VASP, MS2 single point, 2 runs (20 atoms): 7.4 min (36 k-points) and 11 min (18 k-points, spin-polarised, light settings) on 4 vCPUs.", "The learned potential PET-OMat, finite-difference Hessian to precondition DFT's relaxation (20 atoms): 8 s on 4 vCPUs (Intel Xeon).", "VASP, MS2 relaxation (20 atoms, 18 k-points, 3 steps): 4.6 min on 16 vCPUs (AMD EPYC).", "VASP, MS2 single point with band energies (20 atoms, 24 k-points, bands at 81 k-points): 15 min on 16 vCPUs (AMD EPYC).", "Together these used 6.5 vCPU-hours."]}}